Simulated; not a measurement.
{"series": "recombinative desorption, as the reaction changes (crystal: Ge; face: (001)-2×1; cover of the other sites: none; site: neighbouring atoms of two dimers in one row; strain: strained by −3.0% in its plane)", "what_changes": "the reaction", "about": "These values are gathered from the members' own records, and the series may have further members that aren't given here. A pair of members is compared in the methods that have both. The methods disagree on it if two put it in opposite orders, each by more than any stated margin, and it's otherwise too close to tell if one is within that margin. Signs are counted likewise. A percentage is null where the mean size is within the margin. Agreement between methods doesn't show that they're right.", "quantities": [{"quantity": "the barrier from the lowest earlier minimum on the surface to the saddle, in eV", "methods_and_checks": ["Plane-wave PAW DFT on slabs in the DFT code, with no zero-point terms. A learned potential proposed the structures, r²SCAN+rVV10 converged them, and any other method is a single point on those. This sort of step missed our check against measurements. Against 6 measured barriers to the desorption of H₂ from Si, Ge and diamond, and of HCl and HBr from Ge, with zero-point terms added and the lowest of our mechanisms for each, r²SCAN+rVV10 was off by 0.33 eV on average (15% of their mean size), and too high in 4. On the same structures the error was 0.34 eV (15%) in HSE06-D3(BJ), 0.43 eV (19%) in rev-vdW-DF2, 0.49 eV (21%) in RPBE. Of 8 differences over 0.3 eV between those cases, r²SCAN+rVV10 had the right sign in 8, and was off by 0.63 eV (39%) on average. Most of the references rest on desorption peaks with an assumed prefactor, and are uncertain by about 15%. The largest misses, on diamond, are each for one mechanism. RPBE has no dispersion term, so can put a state that dispersion binds, as it does a large adsorbed molecule, far too high. The methods' agreement is therefore also counted without it."], "members": [{"member": "Cl* + H* → HCl(g), at neighbouring atoms of two dimers in one row (Ge–Cl and Ge–H)", "note": "Its own record lists a doubt.", "r²SCAN+rVV10": 1.29, "HSE06-D3(BJ)": 1.27, "rev-vdW-DF2": 1.07, "RPBE": 1.09}, {"member": "H* + H* → H₂(g), at neighbouring atoms of two dimers in one row (Ge–H and Ge–H)", "note": "Its own record lists a doubt. The program warned of one of its states in HSE06-D3(BJ).", "r²SCAN+rVV10": 1.82, "HSE06-D3(BJ)": 1.97, "rev-vdW-DF2": 0.95, "RPBE": 0.92}], "agreement": {"margin": 0.03, "all methods but RPBE": {"on_each_member's_sign": {"agree": 2, "disagree": 0}, "on_each_pair's_order": {"agree": 0, "disagree": 1}}, "all methods": {"on_each_member's_sign": {"agree": 2, "disagree": 0}, "on_each_pair's_order": {"agree": 0, "disagree": 1}}, "HSE06-D3(BJ) against r²SCAN+rVV10": {"on_each_member's_sign": {"agree": 2, "disagree": 0}, "on_each_pair's_order": {"agree": 1, "disagree": 0}, "mean_difference": 0.065, "mean_absolute_difference_as_percent_of_the_mean_size": 5.5, "mean_absolute_difference_in_changes_between_members_as_percent_of_their_mean_size": 32.1}, "rev-vdW-DF2 against r²SCAN+rVV10": {"on_each_member's_sign": {"agree": 2, "disagree": 0}, "on_each_pair's_order": {"agree": 0, "disagree": 1}, "mean_difference": -0.545, "mean_absolute_difference_as_percent_of_the_mean_size": 35.0, "mean_absolute_difference_in_changes_between_members_as_percent_of_their_mean_size": 122.6}, "RPBE against r²SCAN+rVV10": {"on_each_member's_sign": {"agree": 2, "disagree": 0}, "on_each_pair's_order": {"agree": 0, "disagree": 1}, "mean_difference": -0.55, "mean_absolute_difference_as_percent_of_the_mean_size": 35.4, "mean_absolute_difference_in_changes_between_members_as_percent_of_their_mean_size": 132.1}}}, {"quantity": "the largest rise on the whole way from the reactants to the products, any desorption included, in eV", "methods_and_checks": ["Plane-wave PAW DFT on slabs in the DFT code, with no zero-point terms. A learned potential proposed the structures, r²SCAN+rVV10 converged them, and any other method is a single point on those. This sort of step missed our check against measurements. Against 6 measured barriers to the desorption of H₂ from Si, Ge and diamond, and of HCl and HBr from Ge, with zero-point terms added and the lowest of our mechanisms for each, r²SCAN+rVV10 was off by 0.33 eV on average (15% of their mean size), and too high in 4. On the same structures the error was 0.34 eV (15%) in HSE06-D3(BJ), 0.43 eV (19%) in rev-vdW-DF2, 0.49 eV (21%) in RPBE. Of 8 differences over 0.3 eV between those cases, r²SCAN+rVV10 had the right sign in 8, and was off by 0.63 eV (39%) on average. Most of the references rest on desorption peaks with an assumed prefactor, and are uncertain by about 15%. The largest misses, on diamond, are each for one mechanism. RPBE has no dispersion term, so can put a state that dispersion binds, as it does a large adsorbed molecule, far too high. The methods' agreement is therefore also counted without it."], "members": [{"member": "Cl* + H* → HCl(g), at neighbouring atoms of two dimers in one row (Ge–Cl and Ge–H)", "note": "Its own record lists a doubt.", "r²SCAN+rVV10": 1.72, "HSE06-D3(BJ)": 1.67, "rev-vdW-DF2": 1.39, "RPBE": 1.09}, {"member": "H* + H* → H₂(g), at neighbouring atoms of two dimers in one row (Ge–H and Ge–H)", "note": "Its own record lists a doubt. The program warned of one of its states in HSE06-D3(BJ).", "r²SCAN+rVV10": 1.82, "HSE06-D3(BJ)": 1.97, "rev-vdW-DF2": 0.95, "RPBE": 0.92}], "agreement": {"margin": 0.03, "all methods but RPBE": {"on_each_member's_sign": {"agree": 2, "disagree": 0}, "on_each_pair's_order": {"agree": 0, "disagree": 1}}, "all methods": {"on_each_member's_sign": {"agree": 2, "disagree": 0}, "on_each_pair's_order": {"agree": 0, "disagree": 1}}, "HSE06-D3(BJ) against r²SCAN+rVV10": {"on_each_member's_sign": {"agree": 2, "disagree": 0}, "on_each_pair's_order": {"agree": 1, "disagree": 0}, "mean_difference": 0.05, "mean_absolute_difference_as_percent_of_the_mean_size": 5.6, "mean_absolute_difference_in_changes_between_members_as_percent_of_their_mean_size": 200.0}, "rev-vdW-DF2 against r²SCAN+rVV10": {"on_each_member's_sign": {"agree": 2, "disagree": 0}, "on_each_pair's_order": {"agree": 0, "disagree": 1}, "mean_difference": -0.6, "mean_absolute_difference_as_percent_of_the_mean_size": 33.9, "mean_absolute_difference_in_changes_between_members_as_percent_of_their_mean_size": 540.0}, "RPBE against r²SCAN+rVV10": {"on_each_member's_sign": {"agree": 2, "disagree": 0}, "on_each_pair's_order": {"agree": 0, "disagree": 1}, "mean_difference": -0.765, "mean_absolute_difference_as_percent_of_the_mean_size": 43.2, "mean_absolute_difference_in_changes_between_members_as_percent_of_their_mean_size": 270.0}}}, {"quantity": "the reaction energy, in eV", "methods_and_checks": ["Plane-wave PAW DFT on slabs in the DFT code, with no zero-point terms. A learned potential proposed the structures, r²SCAN+rVV10 converged them, and any other method is a single point on those. This sort of step missed our check against measurements. Against 6 measured barriers to the desorption of H₂ from Si, Ge and diamond, and of HCl and HBr from Ge, with zero-point terms added and the lowest of our mechanisms for each, r²SCAN+rVV10 was off by 0.33 eV on average (15% of their mean size), and too high in 4. On the same structures the error was 0.34 eV (15%) in HSE06-D3(BJ), 0.43 eV (19%) in rev-vdW-DF2, 0.49 eV (21%) in RPBE. Of 8 differences over 0.3 eV between those cases, r²SCAN+rVV10 had the right sign in 8, and was off by 0.63 eV (39%) on average. Most of the references rest on desorption peaks with an assumed prefactor, and are uncertain by about 15%. The largest misses, on diamond, are each for one mechanism. RPBE has no dispersion term, so can put a state that dispersion binds, as it does a large adsorbed molecule, far too high. The methods' agreement is therefore also counted without it."], "members": [{"member": "Cl* + H* → HCl(g), at neighbouring atoms of two dimers in one row (Ge–Cl and Ge–H)", "note": "Its own record lists a doubt.", "r²SCAN+rVV10": 1.72, "HSE06-D3(BJ)": 1.67, "rev-vdW-DF2": 1.39, "RPBE": 1.05}, {"member": "H* + H* → H₂(g), at neighbouring atoms of two dimers in one row (Ge–H and Ge–H)", "note": "Its own record lists a doubt.", "r²SCAN+rVV10": 0.83, "HSE06-D3(BJ)": 0.72, "rev-vdW-DF2": 0.27, "RPBE": 0.12}], "agreement": {"margin": 0.03, "all methods but RPBE": {"on_each_member's_sign": {"agree": 2, "disagree": 0}, "on_each_pair's_order": {"agree": 1, "disagree": 0}}, "all methods": {"on_each_member's_sign": {"agree": 2, "disagree": 0}, "on_each_pair's_order": {"agree": 1, "disagree": 0}}, "HSE06-D3(BJ) against r²SCAN+rVV10": {"on_each_member's_sign": {"agree": 2, "disagree": 0}, "on_each_pair's_order": {"agree": 1, "disagree": 0}, "mean_difference": -0.08, "mean_absolute_difference_as_percent_of_the_mean_size": 6.3, "mean_absolute_difference_in_changes_between_members_as_percent_of_their_mean_size": 6.7}, "rev-vdW-DF2 against r²SCAN+rVV10": {"on_each_member's_sign": {"agree": 2, "disagree": 0}, "on_each_pair's_order": {"agree": 1, "disagree": 0}, "mean_difference": -0.445, "mean_absolute_difference_as_percent_of_the_mean_size": 34.9, "mean_absolute_difference_in_changes_between_members_as_percent_of_their_mean_size": 25.8}, "RPBE against r²SCAN+rVV10": {"on_each_member's_sign": {"agree": 2, "disagree": 0}, "on_each_pair's_order": {"agree": 1, "disagree": 0}, "mean_difference": -0.69, "mean_absolute_difference_as_percent_of_the_mean_size": 54.1, "mean_absolute_difference_in_changes_between_members_as_percent_of_their_mean_size": 4.5}}}]}